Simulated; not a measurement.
{"formula": "K3LiSi4", "space_group": "Pnma", "property": "electric field gradients and quadrupole couplings", "method": {"name": "r²SCAN", "program": "dft", "known_error": "In our tests on 74 crystals, 83 quadrupole couplings of various elements lay typically 10% from the measured ones, and within 25% four times in five, though small ones can be far off."}, "notes": ["The gradients are for atoms at rest. Vzz is the tensor's principal value of largest size. A coupling is the size of eQVzz/h, for the isotope's tabulated quadrupole moment Q (Stone, IAEA, INDC(NDS)-0833, 2021). A site's number counts its element's sites in the structure's order.", "The remaining notes are on the crystal's structure and ground state.", "The gap in r²SCAN is typically 20 to 30% too narrow, by our tests."], "caution": "Some of these results are doubtful; see the notes after them.", "structure": {"cell": {"a": 7.636, "b": 9.715, "c": 12.281}, "sites": [["K", "4c", 0.1529, 0.25, 0.4006], ["K", "8d", 0.1559, 0.054, 0.6933], ["Li", "4a", 0, 0, 0], ["Si", "4c", 0.0124, 0.25, 0.916], ["Si", "4c", 0.1387, 0.25, 0.0982], ["Si", "8d", 0.2162, 0.6285, 0.4507]], "relaxed_in": "r²SCAN", "starting_structure": "a calculated one from the Materials Project"}, "values": {"sites": {"K1": {"Vzz_1e21_V_per_m2": -1.17, "asymmetry": 0.39, "isotope": "39K", "quadrupole_coupling_size_MHz": 1.71, "highest_NQR_line_MHz": 0.878}, "K2": {"Vzz_1e21_V_per_m2": -2.47, "asymmetry": 0.79, "isotope": "39K", "quadrupole_coupling_size_MHz": 3.59, "highest_NQR_line_MHz": 1.98}, "Li": {"Vzz_1e21_V_per_m2": -0.189, "asymmetry": 0.07, "Vzz_axis": "at 30° to its shortest bond (to Si)", "isotope": "7Li", "quadrupole_coupling_size_MHz": 0.183, "highest_NQR_line_MHz": 0.092}, "Si1": {"Vzz_1e21_V_per_m2": 0.79, "asymmetry": 0.95}, "Si2": {"Vzz_1e21_V_per_m2": 0.67, "asymmetry": 0.69}, "Si3": {"Vzz_1e21_V_per_m2": -1.26, "asymmetry": 0.71}}}, "ground_state": {"method": "r²SCAN", "program": "dft", "energy_above_hull_meV_per_atom": 4, "magnetic_order": "none"}, "notes_on_the_results": {"notes": ["Among the atoms of Li, Vzz lies along 4 different directions.", "Where the asymmetry is near 1, Vzz's sign and axis say little."]}, "run_times": {"this_property": ["r²SCAN single point with electric field gradients (32 atoms, 54 k-points): 14 s on 16 vCPUs (AMD EPYC)."]}}